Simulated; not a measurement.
{"formula": "RbFeMo2O8", "space_group": "P-3m1", "property": "the electronic and static permittivities, Born charges and optical vibrations at Γ", "method": {"name": "the dielectric response, starting from the crystal as relaxed in PBE", "program": "our DFT code", "run_in": "PBE", "as_run": ["Our DFT code calculated the response to a field and the vibrations at Γ by perturbation theory in PBE, for the relaxed crystal, in its magnetic order and averaged over that order's domains."], "by_quantity": ["birefringence: PBE, of the electrons alone, at long wavelengths; in size", "refractive index: PBE, of the electrons alone, at long wavelengths"], "in_general": "Perturbation theory gives the electronic permittivity and, except in most magnets, the Born charges. Where it can't take the ground state's functional, another stands in. Harmonic vibrations give the ions' part. Against measurements, r²SCAN's electronic permittivity was typically 5% off (HSE06's 2%), at worst 31% high or 66% low, and the top frequency 3%. Across 120 crystals, r²SCAN's static permittivity was typically 4% off below 20, and 21% above. Our DFT code gives the electrons' response and force constants. A repeat uses VASP. Our own scripts take slopes where runs give only forces or Berry phases, impose symmetry and sum rules, find the modes, and apply Gonze and Lee's formulas.", "caveats": ["In our tests r²SCAN's ε∞ was 7% above measurement in GaAs, but 29% in Cu₂O, whose band edge has d states."]}, "notes": ["Our DFT code calculated the response to a field and the vibrations at Γ by perturbation theory in PBE, for the relaxed crystal, in its magnetic order and averaged over that order's domains."], "caution": "Some of these results are doubtful; see the notes after them.", "values": {"electronic_permittivity": 4.14, "static_permittivity": 12.9, "refractive_index": 2.034, "birefringence": 0.302, "lowest_optical_vibration_at_Γ_in_cm⁻¹": 28, "highest_vibration_at_Γ_without_the_longitudinal_shift_in_cm⁻¹": 929, "highest_vibration_at_Γ_with_the_longitudinal_shift_in_cm⁻¹": 933}, "structure": {"cell": {"a": 5.754, "c": 7.791}, "sites": [["Rb", "1a", 0, 0, 0], ["Fe", "1b", 0, 0, 0.5], ["Mo", "2d", "1/3", "2/3", 0.2767], ["O", "2d", "1/3", "2/3", 0.0541], ["O", "6i", 0.1623, 0.8377, 0.3474]], "relaxed_in": "PBE", "starting_structure": "a calculated one from the Materials Project"}, "notes_on_the_results": {"notes": ["Electronic permittivity ε∞, with the ions held: 4.54 in the plane of a and b and 3.34 along c, with a mean of 4.14. Well below the gap and above the vibrations, the mean gives a refractive index of 2.034, and the birefringence is 0.302, with the lower index for a field along c. In PBE, whose gaps are usually too narrow, the least direct gap is only 1.21 eV, so the index and the figures that follow from it may be too large. In our tests r²SCAN's ε∞ was 7% above measurement in GaAs, but 29% in Cu₂O, whose band edge has d states.", "Born charges in e, as means over directions: Rb +1.31 (principal values +1.20, +1.20 and +1.52), Fe +5.59 (principal values +3.90, +6.44 and +6.44), Mo +4.39 (principal values +3.49, +4.84 and +4.84), O1 −1.30 (principal values −2.71, −0.60 and −0.60), O2 −2.18 (principal values −5.05, −0.78 and −0.70).", "Static permittivity, with the ions free and the cell held: 15.7 in the plane of a and b and 7.24 along c, with a mean of 12.9. Of the 8.73 that the ions add to the mean, 5.12 comes from the vibration at 193 cm⁻¹ (kinetic energy 78% Fe and 18% O), 1.16 from that at 746 cm⁻¹ (78% O and 21% Mo) and 0.77 from that at 77 cm⁻¹ (81% Rb and 11% Mo). The lowest vibration that adds 0.1 or more is at 48 cm⁻¹ (80% Rb), and adds 0.42. The polar vibrations' mean frequency, weighted by what each adds and taken over inverse squares, is 134 cm⁻¹.", "Optical vibrations at Γ, without the longitudinal shift, run from 28 to 929 cm⁻¹, and number 33. The lowest one's kinetic energy is 100% O, and the highest one's 97% O. With the field that a long polar wave brings, the highest frequency in any direction is 933 cm⁻¹, and that vibration's kinetic energy is 88% O and 12% Mo."], "on_the_method": {"caveats": ["In PBE, whose gaps are usually too narrow, the least direct gap is only 1.21 eV, so the index and the figures that follow from it may be too large."]}}, "run_times": {"this_calculation": ["Our DFT code, PBE DFPT Γ-point phonons, permittivity and Born charges with their ground state (24 atoms, 48 k-points, 96-point k-mesh for the field's response in a reduced basis, spin-polarised): 37 min on 16 vCPUs (AMD EPYC)."]}}